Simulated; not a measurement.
{"formula": "SrY2Ir9", "space_group": "R-3m", "property": "optical response and colour of a metal", "method": {"name": "r²SCAN", "program": "dft", "known_error": "In our tests on 21 metals, its reflectance near 633 nm missed the measured one by 4 percentage points in the median, but by 19 to 28 in copper, TiN and AuAl₂, and in an earlier test by 38 in VN."}, "notes": ["The spectrum is that of independent particles, without local fields or spin–orbit coupling. The free electrons' damping isn't calculated, but taken as 0.1 eV. The transitions between bands are smeared by 0.1 eV, and their lifetimes, which would smooth peaks and dips, are left out.", "A reflectance is a flat surface's at normal incidence, and the colour is that of its mirror reflection in daylight. They and ε are means over polarisations. The film is free-standing and has that mean ε, and the sunlight is AM1.5G. The sphere is far smaller than the wavelength, and a value for a range is a mean over photon energy.", "The lowest plasmon is taken as the first energy at which ε₁ rises through zero with an ε₂ under 2, or under 5 if that zero is sharp. The strongest peak of energy loss can lie far higher. Over 8 eV ε₁ often grazes zero, so the plasmon can be many eV wide, and another zero could have counted. Its energy hasn't been tested against measurement."], "values": {"unscreened_plasma_energy_of_free_electrons_eV": 3.1, "polarisation_of_plasmon_and_onset": "none, as they are those of the mean ε", "lowest_plasmon_eV": 14.29, "interband_onset_eV": null, "reflectance_percent": {"450 nm": 60, "550 nm": 64, "633 nm": 67, "650 nm": 67}, "permittivity_at_633_nm": {"ε1": -10, "ε2": 33}, "interband_ε2": {"0.5 eV": 112, "0.75 eV": 62, "1 eV": 53, "1.25 eV": 41, "1.5 eV": 41, "2 eV": 31, "3 eV": 16, "5 eV": 7.2}, "plasmonic_quality_−ε1/ε2_at_633_nm": 0.3, "colour_CIELAB": {"L*": 84, "a*": 0, "b*": 4, "C*": 4}, "sunlight_absorbed_by_an_opaque_piece_percent": 35, "daylight_through_a_10_nm_film_percent": 15, "width_of_hyperbolic_range_eV": 0.0, "absorption_of_a_small_sphere_in_water_um2_per_um3": {"400 to 700 nm": 12, "700 to 1350 nm": 3.4}, "mean_interband_ε2_from_800_to_2500_nm": 56}, "structure": {"cell": {"a": 5.333, "c": 26.025}, "sites": [["Sr", "3a", 0, 0, 0], ["Y", "6c", 0, 0, 0.1387], ["Ir", "3b", 0, 0, 0.5], ["Ir", "6c", 0, 0, 0.3322], ["Ir", "18h", 0.1656, 0.8344, 0.4155]], "relaxed_in": "r²SCAN", "starting_structure": "a calculated one from the Alexandria database"}, "ground_state": {"method": "r²SCAN", "program": "dft", "energy_above_hull_meV_per_atom": 23, "magnetic_order": "none"}, "notes_on_the_results": {"notes": ["The mean ε₁ first rises through zero at 1.23 eV, but with an ε₂ of 42 that is too damped to count as a plasmon. The lowest zero that is sharp, or has little loss, is the plasmon at 14.29 eV.", "The mean ε₂ of the transitions between bands is already over 1 at 0.3 eV, the lowest energy that is looked at, so no onset is given. A clear window, in which it stays under 1 just above the plasmon, is looked for only where the plasmon lies under 5 eV.", "At 633 nm, depending on the polarisation, it reflects 64% across c and 72% along c, a contrast of 8 points.", "The absorption of a small sphere of it in water has no strong, clear peak between 0.5 and 5 eV, but rises to 74 μm² per μm³ by 5 eV. The sphere's plasmon needs ε₁ near −3.5 and a small ε₂.", "From 0.84 eV to 1.28 eV, ε₁ is negative for one polarisation and positive for another, and that is the widest of several such stretches. But to count as hyperbolic it has to be larger in size than ε₂ in both, and no such range is 0.05 eV wide. Within that stretch it comes nearest at 0.96 eV, where ε is −8.8 + 55i across c and 5.9 + 58i along c."]}, "run_times": {"this_property": ["r²SCAN single point with independent-particle optics (12 atoms, 256 k-points, 217 bands, k·p interpolation between the k-points): 2.1 min on 4 vCPUs (AMD EPYC)."]}}